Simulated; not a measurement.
{"title": "2 N (adatoms) → N₂(g), at two adatoms in neighbouring hollows (bare N and bare N) on In₀.₂₅Ga₀.₇₅N(0001) with N adatoms", "sort": "desorption of a group V dimer", "process": "epitaxy on In₀.₂₅Ga₀.₇₅N from the vapour, or its doping, pretreatment or contamination", "equation": "2 N (adatoms) → N₂(g)", "surface": "In₀.₂₅Ga₀.₇₅N(0001) with N adatoms: the face that ends in Ga, with one adatom to four top atoms. One is moved from the 2×2 pattern to the hollow beside another, at a cost that isn't counted. It is clean. The site is two adatoms in neighbouring hollows (N and N), which are bare.", "series": [{"series": "desorption of a group V dimer, as the crystal changes (reaction: 2 N (adatoms) → N₂(g); face: (0001) with N adatoms; cover of the other sites: none; at two adatoms in neighbouring hollows (bare N and bare N))", "what_changes": "the crystal", "here": "In₀.₂₅Ga₀.₇₅N"}], "method": {"slab": "The slab has 8 atomic layers, and was built at the weighted mean of the r²SCAN+rVV10 lattice constants of GaN and InN. Its atoms are in one fixed random arrangement, apart from the site's, and other arrangements would give other values. Its lowest two layers are held, as is the underside's ending of H on three dangling bonds in four and BF₃ on the fourth. The top's reconstruction and cover were chosen, and weren't tested against others. For this record DFT relaxed all but the 45 held atoms of the slab's 120 (Ga₃₆In₁₂B₃N₅₁H₉F₉), in a periodic cell of 11.32 by 11.32 Å at 120° (1.11 nm²) that is 30 Å high.", "dft": "Plane-wave PAW DFT in our DFT code, with a cutoff of 570 eV (around which the plane waves fade out), a 2×2 mesh of k-points shifted from Γ by 0.5 and 0.5 of a step, Gaussian smearing of 0.02 eV and a dipole correction. Each gas is one molecule in a box, at the same cutoff. Structures were converged on r²SCAN+rVV10's own forces, to 0.03 eV/Å unless a doubt says otherwise, by our optimiser, in which a learned potential only chooses the next point. Each energy is then a single point with a search for lower electronic states, magnetic ones included. The values in HSE06-D3(BJ), rev-vdW-DF2 and RPBE are such single points on r²SCAN+rVV10's structures, and not those methods' own minima or saddles. RPBE has no dispersion term, so can put a state that dispersion binds, as it does a large adsorbed molecule, far too high.", "search": "Paths were searched with the potential PET-MAD (PET-MAD-S 1.6, learned from r²SCAN without spin), with D3(BJ) added. From 1 choice of reacting atoms it relaxed 325 poses with the bonds half made, tried to climb from 6 of them to saddles, and drove the bonds from 30 other starts, and found 28 paths, repeats included. 5 of the lowest paths were then tried in DFT. A path, or another reaction altogether, may exist.", "zero_point_terms": "They are harmonic, from the vibrations of 16 atoms at and around the reacting bonds, with all the others held. Each is for r²SCAN+rVV10's own states, and needn't suit a method whose value is between others."}, "known_errors": ["This sort of step hasn't been checked against measurements. Where 17 of our saddles' energies from the gas were set against experiments, mostly for small molecules on silicon and metals, r²SCAN+rVV10 was off by 0.38 eV on average (70% of their mean size), and too low in 16. On the same structures the error was 0.30 eV (55%) in rev-vdW-DF2, 0.28 eV (51%) in RPBE.", "In 94 random steps of this kind, a second search with two to four times the tries found a path more than 0.1 eV lower, or one with no barrier, in 6, where barriers averaged 1.0 eV. Six slower ones hadn't ended, and neither search can find a mechanism that wasn't among its routes.", "On our structures, mostly of non-metals, VASP's single points repeated 133 of r²SCAN+rVV10's barriers to 0.008 eV on average (1% of their mean size), and 159 reaction energies to 0.012 eV (1%). A finer k-mesh moved such values by under 0.01 eV on average (under 1%), and by 0.17 eV at most.", "Energies are electronic ones, extrapolated to no smearing, with no zero-point, thermal or entropy terms and no spin–orbit coupling. They hold for this slab and coverage, and the slab's size wasn't varied for this case."], "reacting_bonds": {"where_the_product's_search_began": "the two atoms leave together", "bonds_to_form": ["N119–N120"], "bonds_to_break": ["N119–Ga6", "N119–In7", "N119–Ga10", "N120–In7", "N120–Ga9", "N120–In12"]}, "outcome": "No path for this step was found, so the barrier is unknown. One search ended thus: “The search hadn't ended after 399 DFT calculations.” The product is the lowest that a separate search with the potential found, relaxed by DFT.", "values": [{"quantity": "barrier", "definition": "No path was found.", "eV": null}, {"quantity": "reaction energy", "definition": "The energy of the products apart less that of the surface before the step. It's negative where the step releases energy.", "eV": {"r²SCAN+rVV10": -1.08, "HSE06-D3(BJ)": -1.24, "rev-vdW-DF2": -1.68, "RPBE": -2.19}, "agreement": "The slab's 3 methods with dispersion agree on the sign, and span 0.60 eV, or 56% of r²SCAN+rVV10's value. RPBE, without dispersion, has the same sign as r²SCAN+rVV10.", "zero_point_term_to_add_eV": {"r²SCAN+rVV10": -0.06}}], "states": {"about": "All of these are r²SCAN+rVV10's, unless a key names another method. An atom's number is its place in the cell, and a bonded neighbour is any atom within about 1.3 times the sum of the covalent radii, which at a saddle can be a mere contact. Energies count from the surface before the step, with any arriving gas far away. Stiff vibrations are the harmonic ones above 1300 cm⁻¹, of the atoms around the reacting bonds alone. A slab's gap and edges are those of the whole thin slab at its k-points, surface states and underside included, so they aren't the material's own. Those points omit Γ, so they can overstate even the slab's gap, and serve only to compare states. Where a molecule has no bound empty level, its LUMO is a state of its box. The dipole is the whole cell's, and is positive where its positive end is on top.", "in_order": [{"state": "the surface before the step", "is": "a minimum", "energy_eV": 0.0, "lengths_Å": {"N119–N120": 3.84, "N119–Ga6": 1.92, "N119–In7": 2.2, "N119–Ga10": 1.98, "N120–In7": 2.22, "N120–Ga9": 1.91, "N120–In12": 2.12}, "bonded_neighbours_Å": {"Ga6": "N119 1.92, N17 1.97, N20 2.02, N16 2.08", "In7": "N119 2.20, N120 2.22, N22 2.25, N19 2.46, N17 2.46", "Ga9": "N120 1.91, N19 1.96, N23 2.03, N21 2.07", "Ga10": "N22 1.90, N20 1.96, N119 1.98, N24 2.17", "In12": "N14 2.11, N120 2.12, N22 2.16, N23 2.23", "N119": "Ga6 1.92, Ga10 1.98, In7 2.20", "N120": "Ga9 1.91, In12 2.12, In7 2.22"}, "bader_charges_e": {"Ga6": 1.59, "In7": 1.54, "Ga9": 1.6, "Ga10": 1.57, "In12": 1.5, "N119": -1.43, "N120": -1.37}, "gap_eV": {"r²SCAN+rVV10": 0.55, "HSE06-D3(BJ)": 1.3}, "band_edges_from_the_vacuum_eV": {"r²SCAN+rVV10": {"highest_filled": -5.26, "lowest_empty": -4.71}, "HSE06-D3(BJ)": {"highest_filled": -5.71, "lowest_empty": -4.41}}, "dipole_e_Å": 0.74}, {"state": "the surface after the step", "is": "a minimum", "bonded_neighbours_Å": {"Ga6": "N17 1.86, N16 1.90, N20 1.92", "In7": "N22 2.29, N17 2.40, N19 2.40", "Ga9": "N19 1.88, N23 1.89, N21 1.90", "Ga10": "N22 1.85, N24 1.89, N20 1.96", "In12": "N14 2.21, N22 2.31, N23 2.39"}, "bader_charges_e": {"Ga6": 1.56, "In7": 0.66, "Ga9": 1.56, "Ga10": 1.53, "In12": 0.7}, "gap_eV": {"r²SCAN+rVV10": 0.72, "HSE06-D3(BJ)": 1.09}, "band_edges_from_the_vacuum_eV": {"r²SCAN+rVV10": {"highest_filled": -4.96, "lowest_empty": -4.24}, "HSE06-D3(BJ)": {"highest_filled": -5.03, "lowest_empty": -3.95}}, "dipole_e_Å": 0.77}, {"state": "the leaving gas", "is": "a molecule of N₂", "lengths_Å": {"N119–N120": 1.09}, "stiff_vibrations_per_cm": [2430], "bonded_neighbours_Å": {"N119": "N120 1.09", "N120": "N119 1.09"}, "bader_charges_e": {"N119": 0.0, "N120": 0.0}, "homo_lumo_gap_eV": {"r²SCAN+rVV10": 9.16, "HSE06-D3(BJ)": 10.84}}]}, "structures": {"about": "Positions in Å of the reacting groups and the atoms that hold them, with the vacuum along +z. The slab is periodic in its plane, so two bonded atoms may be printed a cell apart. The minima and saddles are r²SCAN+rVV10's.", "the surface before the step": "Ga6 3.70 3.50 16.72; In7 1.04 5.05 17.20; Ga9 -1.63 6.47 16.64; Ga10 3.73 6.25 16.78; In12 0.73 8.08 16.99; N14 1.69 9.80 16.23; N16 4.74 1.78 16.18; N17 1.96 3.22 15.85; N19 -1.04 4.75 15.92; N20 4.89 4.93 15.94; N21 -3.61 6.55 16.05; N22 2.04 6.68 16.00; N23 -1.14 8.24 15.78; N24 4.76 8.08 16.23; N119 3.08 4.82 17.98; N120 -0.33 6.58 18.04", "the surface after the step": "Ga6 3.83 3.23 16.25; In7 0.89 4.73 17.34; Ga9 -1.92 6.50 16.22; Ga10 3.76 6.59 16.42; In12 0.79 8.16 17.36; N14 1.76 9.74 16.16; N16 4.83 1.63 16.07; N17 2.01 3.23 15.84; N19 -1.08 4.84 15.97; N20 4.74 4.91 16.16; N21 -3.81 6.57 15.96; N22 1.93 6.47 16.27; N23 -1.06 8.14 15.84; N24 4.76 8.16 16.09"}, "run_times": ["relaxations with the learned potential PET-MAD and D3(BJ) (120 atoms): 36 s on 8 vCPUs (Intel Xeon).", "search for the step's paths with the learned potential PET-MAD and D3(BJ), 2 runs (120 atoms): 3,624 to 8,258 s each on 16 vCPUs (AMD EPYC).", "r²SCAN+rVV10 relaxation in our DFT code, with the learned potential PET-MAD choosing the steps, 2 runs (118 to 120 atoms): 256 to 1,617 s each on 16 vCPUs (Intel Xeon).", "r²SCAN+rVV10 single point in our DFT code, with a search for lower electronic states, 3 runs (118 to 120 atoms): 451 to 1,071 s each on 16 vCPUs (AMD EPYC, AMD EPYC 9755, Intel Xeon).", "r²SCAN+rVV10 search for saddles and their ends in our DFT code, with the learned potential PET-MAD choosing the steps, 2 runs (120 atoms): 54,073 to 54,192 s each on 16 vCPUs (Intel Xeon).", "search for the lowest product with the learned potential PET-MAD and D3(BJ) (120 atoms): 194 s on 16 vCPUs (AMD EPYC).", "r²SCAN+rVV10 relaxation of a molecule in our DFT code, with the learned potential PET-MAD choosing the steps (2 atoms): 37 s on 8 vCPUs (Intel Xeon).", "r²SCAN+rVV10 single point of a molecule in our DFT code, with a search for lower electronic states (2 atoms): 39 s on 8 vCPUs (Intel Xeon).", "rev-vdW-DF2 single point of a molecule in our DFT code, with a search for lower electronic states (2 atoms): 17 s on 8 vCPUs (Intel Xeon).", "RPBE single point of a molecule in our DFT code, with a search for lower electronic states (2 atoms): 6 s on 8 vCPUs (AMD EPYC).", "HSE06-D3(BJ) single point of a molecule in our DFT code, with a search for lower electronic states (2 atoms): 14 s on 8 vCPUs (Intel Xeon).", "rev-vdW-DF2 single point in our DFT code, with a search for lower electronic states, 2 runs (118 to 120 atoms): 203 to 376 s each on 16 vCPUs (AMD EPYC 9755, Intel Xeon).", "RPBE single point in our DFT code, with a search for lower electronic states, 2 runs (118 to 120 atoms): 334 to 488 s each on 16 vCPUs (Intel Xeon, Intel Xeon Platinum 8488C).", "HSE06-D3(BJ) single point in our DFT code, with a search for lower electronic states, 2 runs (118 to 120 atoms): 34 to 37 s each on one H100.", "r²SCAN+rVV10 force constants by finite differences in our DFT code, 2 runs (118 to 120 atoms): 3,018 to 3,526 s each on 16 vCPUs (Intel Xeon, Intel Xeon 6975P-C).", "r²SCAN+rVV10 force constants by finite differences in our DFT code (2 atoms): 37 s on 8 vCPUs (Intel Xeon)."]}